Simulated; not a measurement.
{"material": "amorphous Si₈₁B₁₉ oxynitride with 55% N", "family": "silicate glasses and oxynitrides", "design": {"base": "Si", "second": "B", "second_percent": 19, "third": null, "third_percent": 0, "fourth": null, "fourth_percent": 0, "nitrogen": 55}, "nominal_atomic_percent": {"B": 7.62, "N": 32.95, "O": 26.96, "Si": 32.48}, "method": "One cell of this glass, which learned potentials quenched from the melt and DFT then relaxed. One cell's values scatter about the glass's. Springs kept the hot anions from pairing. So fast a quench leaves more disorder than a real glass has, and the composition may really crystallise or unmix. VASP then calculated the cells in r²SCAN+rVV10 at one k-point, without spin. A cell counts as relaxed if no force is over 0.15 eV/Å. A learned potential proposes how the ions follow a strain or a field, and directions in which it slides are pinned. That can leave one cell's modulus a fifth too high. The moduli are Voigt's averages, an upper bound. Neighbours are counted within 1.32 times the cation's usual distance to its three nearest anions, and their means are over the cations. The mean bond length averages each kind of bond's median. The formation energy is from the elements' crystals and molecules, whose runs had their own cutoff and k-meshes, with no correction. The electrons' responses are plain r²SCAN's. The spectrum is of independent electrons on a finer mesh, with the empty bands raised by HSE06's shift. Tauc's line is fitted where α is 30,000 to 200,000 per cm, and no gap is given where it ends well below the cells' lowest transitions. The index is at 633 nm, from ε∞ in a finite field, with that spectrum's dispersion.", "check_against_measurements": {"summary": "Against measurements on dense films and bulk glasses of oxides and oxynitrides, this method's mean error, and its root-mean-square error in a change, were: density 1% low and 5% (45 cases); Young's modulus 18% low and 21% (29 cases); index 1% high and 3% (34 cases); dielectric constant κ 3% low and 37% (76 cases); Tauc gap 13% low and 23% (31 cases, and 1 with no value). Over amorphous materials of all sorts, they were 1% high and 2% for 50 bond lengths, and 1% high and 13% for 53 coordination numbers. No formation energy or thermal conductivity was compared.", "properties": {"density": {"bar": "met", "least_change_taken_as_resolved": "12%"}, "Young's modulus": {"bar": "missed, with an error in a change of 21% (23% among films), against a bar of 11% and 64% for predicting no change", "least_change_taken_as_resolved": "26%"}, "refractive index": {"bar": "missed, with an error in a change of 4.1% among films, against a bar of 3.5% and 19% for predicting no change", "least_change_taken_as_resolved": "7%"}, "dielectric constant κ": {"bar": "missed, with an error in a change of 37% (45% among films), against a bar of 15% and 90% for predicting no change", "least_change_taken_as_resolved": "57%"}, "Tauc gap": {"bar": "missed, with an error in a change of 23%, against a bar of 9% and 39% for predicting no change", "least_change_taken_as_resolved": "26%"}, "mean bond length": {"bar": "missed, with an error in a change of 2.7% among films, against a bar of 2% and 22% for predicting no change", "least_change_taken_as_resolved": "4%"}, "mean coordination number": {"bar": "missed, with an error in a change of 13% (15% among films), against a bar of 10% and 69% for predicting no change", "least_change_taken_as_resolved": "17%"}}}, "caution": "Some of these results are doubtful; see the notes after them.", "atoms_in_the_cell": {"B": 8, "N": 32, "O": 26, "Si": 31}, "density_g_per_cm3": 2.86, "youngs_modulus_gpa": 193.543, "mean_coordination": 3.821, "mean_bond_length_angstrom": 1.661, "formation_energy_ev_per_atom": -1.769, "static_dielectric_constant": 6.877, "refractive_index": 1.837, "tauc_gap_ev": 5.192, "bulk_modulus_gpa": 138.287, "shear_modulus_gpa": 76.394, "electronic_dielectric_constant": 3.298, "hse06_gap_between_levels_at_gamma_ev": 4.024, "failures": [], "structure_from_the_learned_potential": {"cubic_cell_side_angstrom": 10.193, "positions_angstrom": {"B": [[2.383, 4.561, 4.534], [5.305, 8.779, 7.015], [0.781, 9.244, 7.909], [3.025, 9.119, 7.014], [3.076, 6.738, 3.929], [7.093, 7.833, 5.325], [5.013, 1.586, 4.379], [5.535, 7.303, 3.44]], "N": [[3.944, 1.577, 3.446], [2.326, 5.953, 4.978], [3.179, 10.043, 1.667], [4.992, 3.818, 9.244], [8.644, 0.532, 4.975], [4.78, 2.238, 5.681], [5.201, 8.356, 2.519], [2.004, 3.227, 5.098], [7.455, 2.979, 5.841], [7.912, 5.365, 2.496], [6.364, 1.089, 4.217], [2.609, 4.774, 7.379], [10.142, 4.569, 9.047], [9.868, 6.898, 3.108], [0.743, 9.061, 1.535], [8.419, 7.15, 8.406], [3.959, 1.529, 8.301], [4.172, 9.692, 6.501], [2.849, 7.716, 7.435], [2.956, 4.19, 3.254], [6.867, 7.248, 4.022], [8.634, 7.742, 5.434], [1.226, 1.841, 2.388], [8.486, 2.49, 2.805], [5.896, 4.008, 3.796], [0.142, 4.476, 1.549], [9.61, 2.12, 0.215], [9.969, 9.098, 6.97], [6.276, 8.231, 6.299], [2.504, 7.661, 2.995], [4.478, 6.372, 3.798], [9.231, 7.124, 0.537]], "O": [[0.571, 9.168, 4.307], [4.541, 4.973, 1.437], [9.121, 1.775, 8.083], [1.954, 10.028, 7.586], [0.77, 8.624, 9.101], [7.546, 4.709, 9.711], [4.507, 6.133, 8.666], [8.139, 4.987, 7.269], [5.151, 8.645, 8.429], [5.748, 0.497, 1.385], [3.605, 7.892, 0.231], [1.406, 2.432, 8.068], [5.291, 4.67, 6.577], [3.887, 2.353, 0.988], [7.849, 9.812, 2.426], [6.463, 3.315, 1.323], [6.791, 8.281, 0.482], [1.476, 6.5, 0.271], [8.488, 9.754, 9.572], [2.416, 4.108, 10.166], [1.686, 0.824, 9.977], [0.459, 6.501, 6.914], [7.016, 1.951, 9.482], [6.444, 0.766, 7.049], [10.163, 3.619, 6.551], [8.839, 5.122, 4.849]], "Si": [[8.386, 6.432, 3.958], [6.527, 3.448, 9.904], [10.09, 2.843, 8.882], [4.791, 1.081, 6.964], [8.61, 5.427, 8.733], [9.503, 9.322, 5.325], [2.087, 6.325, 6.68], [4.315, 1.072, 1.846], [8.697, 4.105, 6.057], [0.571, 7.866, 0.308], [7.266, 1.274, 5.739], [3.608, 8.406, 1.817], [7.879, 0.942, 3.412], [7.248, 3.819, 2.665], [1.592, 3.517, 6.706], [6.446, 9.255, 1.741], [4.351, 4.726, 7.907], [1.054, 4.929, 0.161], [9.946, 2.752, 1.818], [9.331, 5.896, 1.813], [4.0, 7.616, 8.863], [2.453, 1.176, 8.618], [2.478, 2.532, 3.527], [8.143, 8.134, 9.808], [3.959, 3.853, 0.408], [1.613, 0.39, 1.374], [9.332, 7.479, 7.004], [8.433, 1.18, 9.474], [0.822, 8.15, 3.056], [5.849, 3.58, 5.496], [4.532, 4.835, 3.071]]}}, "structure_relaxed_by_dft": {"cubic_cell_side_angstrom": 10.188, "positions_angstrom": {"B": [[2.366, 4.559, 4.525], [5.333, 8.768, 7.013], [0.773, 9.254, 7.907], [3.035, 9.114, 6.997], [3.066, 6.733, 3.919], [7.086, 7.82, 5.319], [5.008, 1.58, 4.383], [5.528, 7.284, 3.453]], "N": [[3.937, 1.563, 3.454], [2.319, 5.952, 4.97], [3.171, 10.036, 1.656], [4.98, 3.798, 9.228], [8.639, 0.534, 4.974], [4.783, 2.24, 5.683], [5.195, 8.353, 2.543], [1.985, 3.218, 5.096], [7.448, 2.996, 5.852], [7.917, 5.362, 2.499], [6.363, 1.094, 4.226], [2.603, 4.769, 7.367], [10.14, 4.569, 9.035], [9.867, 6.907, 3.091], [0.731, 9.057, 1.532], [8.41, 7.162, 8.402], [3.97, 1.536, 8.314], [4.195, 9.683, 6.503], [2.858, 7.716, 7.423], [2.949, 4.182, 3.252], [6.857, 7.211, 4.032], [8.657, 7.741, 5.4], [1.217, 1.836, 2.379], [8.475, 2.486, 2.793], [5.891, 4.0, 3.79], [0.145, 4.467, 1.543], [9.605, 2.129, 0.2], [9.951, 9.11, 6.973], [6.331, 8.227, 6.329], [2.501, 7.666, 2.995], [4.465, 6.356, 3.796], [9.227, 7.107, 0.524]], "O": [[0.585, 9.177, 4.306], [4.535, 4.977, 1.426], [9.114, 1.752, 8.064], [1.96, 10.027, 7.568], [0.785, 8.624, 9.092], [7.541, 4.696, 9.679], [4.48, 6.119, 8.694], [8.162, 5.036, 7.247], [5.166, 8.622, 8.433], [5.742, 0.492, 1.401], [3.605, 7.887, 0.238], [1.412, 2.42, 8.057], [5.289, 4.684, 6.577], [3.88, 2.361, 1.004], [7.849, 9.794, 2.435], [6.455, 3.318, 1.314], [6.784, 8.265, 0.498], [1.474, 6.495, 0.269], [8.476, 9.749, 9.578], [2.409, 4.093, 10.15], [1.675, 0.817, 9.962], [0.457, 6.507, 6.909], [7.007, 1.942, 9.477], [6.454, 0.774, 7.062], [10.141, 3.591, 6.582], [8.869, 5.11, 4.836]], "Si": [[8.402, 6.435, 3.963], [6.518, 3.444, 9.889], [10.077, 2.844, 8.847], [4.794, 1.082, 6.971], [8.616, 5.44, 8.731], [9.508, 9.327, 5.323], [2.085, 6.325, 6.674], [4.302, 1.069, 1.848], [8.692, 4.115, 6.056], [0.567, 7.864, 0.3], [7.271, 1.286, 5.75], [3.608, 8.403, 1.82], [7.867, 0.942, 3.41], [7.241, 3.821, 2.656], [1.584, 3.514, 6.703], [6.438, 9.241, 1.757], [4.341, 4.726, 7.906], [1.051, 4.924, 0.157], [9.937, 2.753, 1.809], [9.328, 5.892, 1.803], [3.997, 7.614, 8.864], [2.461, 1.169, 8.616], [2.473, 2.523, 3.528], [8.129, 8.127, 9.805], [3.953, 3.85, 0.399], [1.603, 0.385, 1.37], [9.316, 7.481, 6.993], [8.429, 1.179, 9.473], [0.823, 8.158, 3.049], [5.842, 3.593, 5.496], [4.526, 4.828, 3.061]]}}, "notes_on_the_results": {"known_limit": "Over the 6 cells of amorphous Si₈₁B₁₉ oxynitride with 55% N, 4 of the 46 B atoms have only two neighbours. The learned potential's fast quench often leaves such atoms, so boron's coordination here, and the properties that depend on it, needn't be a real glass's."}, "run_times": ["melt and quench on the learned potential PET-MAD-S 1.6 (with VASP's single points, to correct its pressure), 5 runs (97 to 102 atoms): 7,801 to 8,341 s each on 4 vCPUs (AMD EPYC).", "r²SCAN+rVV10 relaxation in VASP, 6 runs (97 to 102 atoms): 201 to 651 s each on 16 vCPUs (AMD EPYC, Intel Xeon).", "r²SCAN response to a field in VASP, 4 runs (97 to 102 atoms): 838 to 1,779 s each on 16 vCPUs (AMD EPYC).", "r²SCAN+rVV10 force constants in VASP, 4 runs (97 to 102 atoms): 229 to 517 s each on 16 vCPUs (AMD EPYC, Intel Xeon).", "r²SCAN+rVV10 elastic constants in VASP, 6 runs (97 to 102 atoms): 456 to 987 s each on 16 vCPUs (AMD EPYC, Intel Xeon).", "HSE06 levels in VASP, 4 runs (97 to 102 atoms): 104 to 179 s each on 16 vCPUs (AMD EPYC).", "r²SCAN optical spectrum in VASP, 4 runs (97 to 102 atoms): 259 to 570 s each on 16 vCPUs (AMD EPYC, Intel Xeon).", "melt and quench on the learned potential PET-MAD-S 1.6 (100 atoms): 8,391 s on 4 vCPUs (AMD EPYC)."]}